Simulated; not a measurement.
{"formula": "La3Ir4Ga7", "space_group": "C2/m", "property": "orbital make-up of the electronic states", "method": {"name": "r²SCAN, with Löwdin's projections of the states", "program": "our DFT code", "known_error": "In our tests on 61 crystals, our DFT code and VASP agreed within 0.05 eV on a centre and 1 point on a share nine times in ten, but another choice of orbitals often changes a share by 10 to 60% of itself, and typically moves a centre by 0.1 eV, or by 0.3 for an early metal's d and 0.7 for a metal's p."}, "notes": ["Our DFT code projects the states on free atoms' orbitals, made orthogonal by Löwdin's method, and our own script averages over energy, so counts and shares are approximate.", "A shell's centre is the mean energy of the middle 80% of its filled states, over all its element's atoms, and its marks are the means around their 10% and 90% points. Its count includes its share of the bonds, so a formally empty shell has one too.", "Energies are from the Fermi level, and states are counted down to −12 eV, or −17 for La 5d, Ga 4s and Ga 4p. A shell may have gaps between its marks, so its centre is a mean and needn't be a level. Weight in a distant band can pull a mark far out, and the centre too.", "Densities of states are of both spins, and are converged to about 5%, except beside narrow peaks and in dips. Those at the Fermi level are averaged over about 0.1 eV, so beside a steep edge they take in its tail.", "The rest of the states lies in shells that aren't named, such as most elements' outer s, or in no orbital, as between the atoms. Most metals' empty p shells aren't projected on, so their neighbours' counts and shares take in part of that weight.", "The d shell of La is wide enough to take in part of the neighbours' states, so its weight in the filled states and at the Fermi level can be too high.", "The f shell of La is empty in the free atom, so its count is mixed in from other states, and its weight in the filled states and at the Fermi level depends much on the projection.", "These states are calculated without spin–orbit coupling, which would split Ir 5d."], "values": {"filled_shells": {"La 5d": {"electrons_per_atom": 2.2, "centre_eV": -2.95, "lower_mark_eV": -7.1, "upper_mark_eV": -0.4}, "La 4f": {"electrons_per_atom": 0.2, "centre_eV": -1.82, "lower_mark_eV": -4.3, "upper_mark_eV": -0.3}, "Ir 5d": {"electrons_per_atom": 8.1, "centre_eV": -2.57, "lower_mark_eV": -4.4, "upper_mark_eV": -1.1}, "Ga 4s": {"electrons_per_atom": 1.1, "centre_eV": -6.6, "lower_mark_eV": -9.0, "upper_mark_eV": -2.3}, "Ga 4p": {"electrons_per_atom": 2.0, "centre_eV": -3.38, "lower_mark_eV": -9.0, "upper_mark_eV": -0.5}}, "states_at_the_fermi_level_per_eV_per_atom": 0.47, "mean_states_per_eV_per_atom_in_ranges_from_the_fermi_level": {"−1.5 to 0 eV": 0.55, "−0.3 to 0 eV": 0.53, "0 to 0.3 eV": 0.47, "0 to 1.5 eV": 0.46}, "shares_at_the_fermi_level_percent": {"Ga 4p": 34, "Ir 5d": 29, "La 5d": 21, "Ga 4s": 5, "La 4f": 4, "the rest": 6}, "states_at_the_fermi_level_per_eV_per_atom_of_its_element": {"La 5d": 0.46, "La 4f": 0.081, "Ir 5d": 0.48, "Ga 4s": 0.051, "Ga 4p": 0.32}}, "structure": {"cell": {"a": 16.186, "b": 4.302, "c": 9.334, "beta": 123.49}, "sites": [["La", "2a", 0, 0, 0], ["La", "4i", 0.3057, 0, 0.2855], ["Ir", "4i", 0.1108, 0, 0.8372], ["Ir", "4i", 0.3412, 0, 0.7116], ["Ga", "2c", 0, 0, 0.5], ["Ga", "4i", 0.1638, 0, 0.4321], ["Ga", "4i", 0.3309, 0, 0.9758], ["Ga", "4i", 0.4937, 0, 0.7045]], "relaxed_in": "r²SCAN", "starting_structure": "a calculated one from the Alexandria database"}, "ground_state": {"method": "r²SCAN", "program": "our DFT code", "energy_above_hull_meV_per_atom": 94, "magnetic_order": "none"}, "notes_on_the_results": {"notes": ["Within 1.5 eV of the Fermi level the density of states, per eV and atom and averaged over about 0.1 eV, is highest (0.65) at −1.20 eV. Within 1.5 eV of the Fermi level it is lowest (0.38) at +1.25 eV."]}, "run_times": {"this_property": ["Our DFT code, r²SCAN single point with density of states (14 atoms, 9×9×9 k-mesh, 17×17×17 k-mesh for the density of states): 4.0 min on 16 vCPUs (AMD EPYC)."]}}